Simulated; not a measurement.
{"material": "amorphous SiO₂/largely crystalline HfO₂ with an oxide layer of 75% Zr and 25% Sn", "family": "dipole layers between amorphous silica and largely crystalline hafnia", "design": {"dopant": "Zr", "codopant": "Sn", "share": 25}, "added_cations_1e14_per_cm2": {"Sn": 1.81, "Zr": 5.44}, "method": "Learned potentials made this structure. NEP89 quenched the two films, and PET-MAD relaxed them, and then, with every mass set to 25 u, melted the middle of the stack at 5000 K, held it at 3200 K for 4.5 ps, cooled it to 1400 K in 9 ps and then to 100 K, and relaxed it. r²SCAN at 500 eV (PAW, Γ point, dipole correction) then relaxed it for up to 12 steps, towards 0.12 eV/Å. Atoms tagged 0 stayed where the potentials put them, and those tagged 2 moved as one body. The undoped stacks' and crystalline oxides' values were calculated beforehand in the DFT code, with the same PAW files. A threshold shift is the vacuum step of a blank, which is the same stack with a layer of HfO₂, less this stack's.", "check_against_measurements": "This method missed its check: for six elements, differences between mean shifts were 0.32 V off, where 0.25 was allowed and predicting no change gives 0.44. That supports a large change's direction, and not its size. The other quantities are unchecked. No measured shift was compared for Sn. No measured shift was compared for Zr.", "limits": "There is no silicon channel, gate metal or fixed charge, and the layer was put at the interface by hand. The potentials have no explicit long-range electrostatics. PET-MAD's energies favour large dipoles more than r²SCAN's do, so it probably exaggerates differences between layers. The slab's free faces can set its gap. The melt's height is fixed by an assumed volume for each oxide, which the added thickness mostly repeats.", "note": "This is one small glass. Its step scatters from glass to glass by 0.6 to 1.2 V, depending on the layer, so only the mean of many is a prediction. A state's shares are as the DFT code divides it among the atoms, and another division would give other shares.", "zero_of_the_shifts": "The blank only adds HfO₂ to HfO₂, which should shift nothing, yet its vacuum step lies 0.26 ± 0.05 V from that of the stack with no layer, for an unknown cause. So the zero of these shifts is unsure by about that much, and those from the blank were mostly more negative than the measured ones. This layer's mean shift is negative from the blank and positive from the stack with no layer, so the calculation doesn't show which way it moves a threshold.", "threshold_shift_of_all_cells_V": {"mean": -0.15, "standard_error": 0.069, "cells": 124, "mean_from_the_stack_with_no_layer": 0.107}, "r2SCAN": {"vacuum_step_hafnia_less_silica_eV": -1.39, "slab_gap_eV": 3.641, "highest_filled_state_shares": {"O": 0.95, "Si": 0.0, "Hf": 0.05, "Zr": 0.0, "Sn": 0.0}, "lowest_empty_state_shares": {"O": 0.52, "Si": 0.01, "Hf": 0.05, "Zr": 0.06, "Sn": 0.36}, "threshold_shift_V": 0.594, "largest_force_left_eV_per_angstrom": 0.43, "dopants": {"Sn": {"effective_coordination_number": 4.23, "oxygen_bond_angstrom": 1.981, "share_of_its_oxygens_on_Si": 0.33, "share_of_its_oxygens_on_Hf": 0.44}, "Zr": {"effective_coordination_number": 4.9, "oxygen_bond_angstrom": 2.043, "share_of_its_oxygens_on_Si": 0.26, "share_of_its_oxygens_on_Hf": 0.52}}, "Si_O_Si_bridges": 43, "oxygens_on_one_Si": 10, "O_O_bonds": 0}, "structure_from_the_learned_potentials": {"cell_angstrom": [10.5, 10.5, 29.0], "elements": "O Si O O Si O O O Si O O O Si Si O O Si O O Si Si Si O O O O O O O Si Si O O Si O Si Si O Si O O O O O O O Si O O Si O Si O Si O Si O O O Si O O O Si O O Si Si O O O O O O Hf O O Hf O Hf O Hf O O Hf O O O O O O Hf O O Hf Hf O O Hf O Hf O O O O O O Hf Hf Hf O Hf O Hf Hf O Hf O O O O Hf O O O Hf Hf O O Hf O O O Hf O O Hf O O O Hf O O O Zr Zr Zr O O O O Sn Zr O O O Zr Zr O O O O O O O O O Sn", "tags": "111010011110011110000000011011011100110100001000111110100110100100001011222122221211212122112121111122112111112221121122112212211222121112221221111111111111111111111111", "positions_angstrom": [[1.638, 5.01, 18.149], [9.915, 0.048, 11.402], [5.886, 6.049, 9.069], [5.727, 4.44, 7.227], [1.931, 8.861, 11.286], [9.86, 3.636, 5.827], [4.069, 10.345, 7.566], [7.459, 7.717, 10.118], [3.3, 1.142, 11.299], [6.921, 3.872, 9.61], [6.606, 1.36, 16.147], [3.89, 1.062, 5.223], [5.192, 7.603, 6.011], [6.088, 0.906, 10.735], [0.64, 5.507, 10.122], [3.124, 5.986, 9.214], [1.57, 6.494, 9.255], [2.062, 2.992, 5.576], [9.553, 6.292, 5.985], [6.739, 4.906, 8.384], [4.602, 10.347, 6.02], [10.162, 10.208, 6.453], [0.714, 2.523, 7.763], [4.682, 3.587, 5.139], [3.867, 2.398, 7.482], [4.966, 7.925, 17.784], [2.417, 2.02, 12.335], [0.279, 1.008, 5.656], [8.864, 2.293, 8.786], [8.471, 8.64, 9.27], [3.622, 2.554, 5.862], [9.394, 6.003, 12.01], [1.522, 6.062, 14.393], [6.084, 8.253, 10.825], [6.201, 0.14, 6.188], [4.479, 6.776, 8.855], [5.15, 2.116, 16.335], [0.093, 1.22, 10.371], [4.22, 1.172, 8.508], [3.14, 1.455, 9.7], [7.399, 4.626, 5.251], [4.439, 8.884, 5.313], [8.222, 4.952, 7.698], [5.248, 6.187, 5.217], [5.682, 1.144, 9.178], [1.017, 6.368, 7.693], [5.783, 4.693, 5.634], [9.318, 7.638, 8.321], [3.518, 4.369, 13.014], [10.307, 4.852, 11.356], [6.284, 9.845, 11.075], [2.144, 3.474, 13.085], [9.026, 0.419, 12.727], [8.778, 4.847, 6.151], [4.869, 1.426, 11.678], [7.301, 9.563, 6.691], [8.658, 9.953, 5.912], [0.893, 4.15, 12.311], [1.602, 8.023, 9.901], [10.303, 7.266, 7.077], [7.428, 1.77, 10.999], [10.142, 0.188, 8.007], [4.367, 7.405, 7.382], [8.131, 2.92, 10.077], [7.586, 9.566, 8.293], [0.325, 8.695, 6.423], [10.347, 1.604, 8.774], [0.586, 2.57, 6.148], [9.245, 3.713, 10.91], [6.732, 8.081, 6.288], [9.155, 9.576, 10.357], [4.733, 7.996, 9.949], [8.774, 9.421, 21.847], [5.275, 6.698, 22.046], [1.776, 8.172, 23.432], [8.655, 5.34, 18.306], [3.517, 1.776, 23.855], [0.021, 0.336, 22.325], [5.268, 4.169, 21.849], [0.022, 5.585, 22.332], [3.731, 1.28, 16.449], [5.277, 8.172, 23.436], [5.033, 3.347, 15.353], [10.428, 6.19, 16.451], [7.023, 0.334, 22.333], [8.752, 2.546, 18.112], [7.02, 1.774, 23.861], [6.987, 5.292, 20.227], [0.025, 9.467, 23.799], [1.773, 6.698, 22.044], [8.694, 7.61, 14.073], [8.709, 3.914, 19.735], [1.771, 1.448, 22.04], [3.492, 5.296, 20.076], [8.769, 2.921, 23.436], [1.824, 9.022, 19.748], [3.595, 7.954, 19.921], [0.902, 8.759, 15.335], [7.09, 1.265, 18.474], [6.304, 9.628, 14.487], [1.769, 2.92, 23.433], [7.028, 9.468, 23.809], [8.726, 0.056, 18.267], [1.76, 3.347, 14.668], [3.524, 7.028, 23.855], [7.062, 0.036, 20.201], [3.527, 0.008, 20.229], [3.564, 1.29, 18.627], [5.407, 8.406, 15.761], [3.508, 6.456, 18.343], [0.021, 1.773, 23.857], [3.522, 5.585, 22.33], [8.774, 6.698, 22.045], [5.254, 9.136, 19.71], [10.408, 1.371, 18.394], [8.772, 1.451, 22.043], [1.757, 3.787, 19.781], [0.024, 8.005, 20.023], [3.527, 9.47, 23.807], [0.026, 7.026, 23.86], [3.646, 2.786, 20.0], [8.826, 9.176, 19.705], [5.28, 9.419, 21.85], [5.273, 1.447, 22.047], [10.451, 2.788, 19.955], [8.776, 8.172, 23.433], [7.022, 5.583, 22.334], [0.025, 5.26, 20.206], [1.778, 7.582, 18.203], [3.522, 0.334, 22.33], [7.012, 4.216, 23.81], [1.779, 9.419, 21.846], [4.526, 7.114, 14.543], [5.269, 2.922, 23.435], [7.007, 8.032, 19.645], [0.103, 0.039, 20.05], [5.323, 4.02, 19.732], [8.763, 4.171, 21.852], [7.026, 7.024, 23.861], [1.769, 4.169, 21.85], [7.057, 6.596, 18.228], [0.014, 4.216, 23.806], [3.518, 4.219, 23.807], [3.464, 9.261, 15.468], [1.527, 4.901, 15.96], [7.815, 0.311, 14.467], [9.406, 7.943, 15.816], [6.602, 5.105, 13.708], [8.834, 9.889, 15.693], [5.335, 0.065, 18.314], [2.155, 10.233, 18.132], [1.95, 10.374, 16.137], [2.461, 7.721, 14.317], [2.442, 7.816, 12.39], [7.076, 7.324, 16.313], [6.952, 2.744, 19.882], [4.762, 5.031, 14.386], [0.018, 6.49, 18.556], [0.646, 9.624, 11.909], [1.808, 2.311, 18.358], [3.364, 5.632, 16.321], [5.262, 2.597, 17.948], [0.451, 1.062, 16.437], [6.112, 7.425, 12.206], [3.055, 10.04, 11.306], [9.029, 7.897, 17.977], [5.388, 5.388, 18.219], [7.706, 6.471, 12.862]]}, "structure_after_r2SCAN": {"cell_angstrom": [10.5, 10.5, 29.0], "elements": "O Si O O Si O O O Si O O O Si Si O O Si O O Si Si Si O O O O O O O Si Si O O Si O Si Si O Si O O O O O O O Si O O Si O Si O Si O Si O O O Si O O O Si O O Si Si O O O O O O Hf O O Hf O Hf O Hf O O Hf O O O O O O Hf O O Hf Hf O O Hf O Hf O O O O O O Hf Hf Hf O Hf O Hf Hf O Hf O O O O Hf O O O Hf Hf O O Hf O O O Hf O O Hf O O O Hf O O O Zr Zr Zr O O O O Sn Zr O O O Zr Zr O O O O O O O O O Sn", "tags": "111010011110011110000000011011011100110100001000111110100110100100001011222122221211212122112121111122112111112221121122112212211222121112221221111111111111111111111111", "positions_angstrom": [[2.015, 4.574, 18.022], [10.046, -0.013, 11.336], [5.896, 6.06, 9.049], [5.727, 4.44, 7.227], [2.0, 8.736, 11.225], [9.86, 3.636, 5.827], [4.069, 10.345, 7.566], [7.475, 7.702, 10.097], [3.283, 1.034, 11.238], [6.967, 3.899, 9.636], [7.096, 1.093, 16.048], [3.89, 1.062, 5.223], [5.192, 7.603, 6.011], [6.076, 0.874, 10.743], [0.734, 5.325, 10.055], [3.16, 5.919, 9.177], [1.601, 6.392, 9.225], [2.062, 2.992, 5.576], [9.553, 6.292, 5.985], [6.739, 4.906, 8.384], [4.602, 10.347, 6.02], [10.162, 10.208, 6.453], [0.714, 2.523, 7.763], [4.682, 3.587, 5.139], [3.867, 2.398, 7.482], [5.447, 7.552, 17.685], [2.306, 1.825, 12.243], [0.279, 1.008, 5.656], [8.853, 2.256, 8.814], [8.477, 8.638, 9.259], [3.622, 2.554, 5.862], [9.424, 5.94, 11.78], [2.515, 5.7, 14.352], [6.115, 8.221, 10.832], [6.201, 0.14, 6.188], [4.479, 6.776, 8.855], [5.618, 1.837, 16.2], [0.186, 1.17, 10.331], [4.22, 1.172, 8.508], [3.116, 1.424, 9.667], [7.399, 4.626, 5.251], [4.439, 8.884, 5.313], [8.222, 4.952, 7.698], [5.248, 6.187, 5.217], [5.676, 1.142, 9.187], [1.017, 6.368, 7.693], [5.783, 4.693, 5.634], [9.318, 7.638, 8.321], [3.7, 3.968, 12.854], [10.38, 4.738, 11.305], [6.302, 9.815, 11.072], [2.22, 3.295, 12.987], [9.21, 0.408, 12.663], [8.778, 4.847, 6.151], [4.827, 1.344, 11.668], [7.301, 9.563, 6.691], [8.658, 9.953, 5.912], [0.976, 4.124, 12.328], [1.607, 7.912, 9.862], [10.303, 7.266, 7.077], [7.399, 1.752, 11.024], [10.142, 0.188, 8.007], [4.367, 7.405, 7.382], [8.13, 2.889, 10.112], [7.586, 9.566, 8.293], [0.325, 8.695, 6.423], [10.347, 1.604, 8.774], [0.586, 2.57, 6.148], [9.318, 3.565, 10.956], [6.732, 8.081, 6.288], [9.188, 9.56, 10.337], [4.742, 7.961, 9.98], [9.317, 8.989, 21.709], [5.818, 6.266, 21.908], [2.319, 7.74, 23.294], [9.208, 4.968, 18.143], [4.06, 1.344, 23.718], [0.565, -0.096, 22.188], [5.811, 3.736, 21.712], [0.565, 5.152, 22.195], [4.214, 0.981, 16.338], [5.82, 7.739, 23.298], [5.478, 3.003, 15.148], [10.961, 5.938, 16.239], [7.566, -0.098, 22.195], [9.272, 2.18, 17.98], [7.564, 1.342, 23.723], [7.554, 4.882, 20.091], [0.568, 9.035, 23.661], [2.316, 6.265, 21.906], [8.99, 7.253, 13.998], [9.245, 3.537, 19.594], [2.314, 1.016, 21.902], [4.0, 4.871, 19.915], [9.312, 2.488, 23.299], [2.374, 8.601, 19.607], [4.136, 7.545, 19.83], [1.4, 8.453, 15.235], [7.611, 0.896, 18.338], [6.759, 9.335, 14.427], [2.312, 2.488, 23.295], [7.571, 9.035, 23.671], [9.24, -0.32, 18.129], [1.884, 3.079, 14.572], [4.067, 6.596, 23.718], [7.587, -0.364, 20.054], [4.073, -0.405, 20.083], [4.096, 0.904, 18.508], [5.875, 8.118, 15.709], [4.069, 6.043, 18.216], [0.564, 1.341, 23.719], [4.066, 5.153, 22.193], [9.317, 6.266, 21.907], [5.778, 8.743, 19.572], [10.917, 0.991, 18.288], [9.315, 1.019, 21.906], [2.274, 3.381, 19.653], [0.558, 7.605, 19.884], [4.07, 9.038, 23.669], [0.569, 6.593, 23.722], [4.19, 2.378, 19.886], [9.356, 8.797, 19.57], [5.823, 8.986, 21.713], [5.816, 1.015, 21.909], [10.967, 2.39, 19.842], [9.319, 7.739, 23.296], [7.565, 5.151, 22.196], [0.534, 4.875, 20.078], [2.334, 7.155, 18.082], [4.065, -0.098, 22.192], [7.555, 3.784, 23.672], [2.322, 8.987, 21.708], [4.939, 6.808, 14.596], [5.812, 2.49, 23.297], [7.538, 7.639, 19.511], [0.634, -0.371, 19.908], [5.857, 3.615, 19.601], [9.306, 3.738, 21.714], [7.57, 6.592, 23.723], [2.312, 3.737, 21.712], [7.606, 6.209, 18.105], [0.558, 3.784, 23.669], [4.061, 3.787, 23.67], [3.971, 9.028, 15.33], [1.95, 4.583, 15.904], [8.199, 0.108, 14.425], [9.785, 7.667, 15.689], [6.712, 4.907, 13.503], [9.354, 9.615, 15.502], [5.874, -0.327, 18.143], [2.689, 9.827, 17.991], [2.447, 10.091, 16.022], [2.944, 7.563, 14.174], [2.59, 7.679, 12.275], [7.586, 7.055, 16.242], [7.478, 2.346, 19.75], [4.887, 4.693, 14.279], [0.534, 6.125, 18.419], [0.718, 9.495, 11.847], [2.332, 1.886, 18.282], [3.912, 5.033, 16.353], [5.757, 2.263, 17.819], [0.946, 0.744, 16.335], [6.207, 7.39, 12.212], [3.1, 9.929, 11.19], [9.554, 7.546, 17.849], [5.959, 5.022, 18.126], [7.789, 6.34, 12.767]]}, "run_times": ["melt and quench of 2 cells with the learned potential PET-MAD, 64 runs (168 atoms): 4,384 to 7,392 s each on 4 vCPUs (AMD EPYC).", "r²SCAN relaxation, 128 runs (168 atoms): 112 to 1,447 s each on 16 vCPUs (AMD EPYC, Intel Xeon).", "HSE06 single point, 4 runs (168 atoms): 461 to 690 s each on 16 vCPUs (AMD EPYC, Intel Xeon)."]}